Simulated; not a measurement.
{"material": "amorphous SiO₂/largely crystalline HfO₂ with an oxide layer of 50% Sr and 50% Y", "family": "dipole layers between amorphous silica and largely crystalline hafnia", "design": {"dopant": "Sr", "codopant": "Y", "share": 50}, "added_cations_1e14_per_cm2": {"Sr": 3.63, "Y": 3.63}, "method": "Learned potentials made this structure. NEP89 quenched the two films, and PET-MAD relaxed them, and then, with every mass set to 25 u, melted the middle of the stack at 5000 K, held it at 3200 K for 4.5 ps, cooled it to 1400 K in 9 ps and then to 100 K, and relaxed it. r²SCAN at 500 eV (PAW, Γ point, dipole correction) then relaxed it for up to 12 steps, towards 0.12 eV/Å. Atoms tagged 0 stayed where the potentials put them, and those tagged 2 moved as one body. The undoped stacks' and crystalline oxides' values were calculated beforehand in the DFT code, with the same PAW files. A threshold shift is the vacuum step of a blank, which is the same stack with a layer of HfO₂, less this stack's.", "check_against_measurements": "This method missed its check: for six elements, differences between mean shifts were 0.32 V off, where 0.25 was allowed and predicting no change gives 0.44. That supports a large change's direction, and not its size. The other quantities are unchecked. Measured with Sr alone, in other stacks: the most negative of five caps of unknown dose (Kirsch et al., Applied Physics Letters, 2008), whose shifts were 0.25 to 0.6 V in size (Sivasubramani et al., VLSI Symposium 2007). Measured with Y alone, in other stacks: −0.14 V for 0.1 nm of its oxide, and −0.22 V for 0.7 nm (Zheng et al., IEEE Transactions on Electron Devices, 2022).", "limits": "There is no silicon channel, gate metal or fixed charge, and the layer was put at the interface by hand. The potentials have no explicit long-range electrostatics. PET-MAD's energies favour large dipoles more than r²SCAN's do, so it probably exaggerates differences between layers. The slab's free faces can set its gap. The melt's height is fixed by an assumed volume for each oxide, which the added thickness mostly repeats.", "note": "This is one small glass. Its step scatters from glass to glass by 0.6 to 1.2 V, depending on the layer, so only the mean of many is a prediction. A state's shares are as the DFT code divides it among the atoms, and another division would give other shares.", "zero_of_the_shifts": "The blank only adds HfO₂ to HfO₂, which should shift nothing, yet its vacuum step lies 0.26 ± 0.05 V from that of the stack with no layer, for an unknown cause. So the zero of these shifts is unsure by about that much, and those from the blank were mostly more negative than the measured ones.", "threshold_shift_of_all_cells_V": {"mean": -0.611, "standard_error": 0.078, "cells": 128, "mean_from_the_stack_with_no_layer": -0.346}, "r2SCAN": {"vacuum_step_hafnia_less_silica_eV": -0.931, "slab_gap_eV": 3.926, "highest_filled_state_shares": {"O": 0.95, "Si": 0.0, "Hf": 0.05, "Y": 0.0, "Sr": 0.0}, "lowest_empty_state_shares": {"O": 0.46, "Si": 0.0, "Hf": 0.53, "Y": 0.0, "Sr": 0.01}, "threshold_shift_V": -0.172, "largest_force_left_eV_per_angstrom": 0.093, "dopants": {"Sr": {"effective_coordination_number": 5.12, "oxygen_bond_angstrom": 2.536, "share_of_its_oxygens_on_Si": 0.52, "share_of_its_oxygens_on_Hf": 0.65}, "Y": {"effective_coordination_number": 5.43, "oxygen_bond_angstrom": 2.268, "share_of_its_oxygens_on_Si": 0.42, "share_of_its_oxygens_on_Hf": 0.68}}, "Si_O_Si_bridges": 41, "oxygens_on_one_Si": 14, "O_O_bonds": 0}, "structure_from_the_learned_potentials": {"cell_angstrom": [10.5, 10.5, 29.0], "elements": "O Si O Si O O Si Si O Si O Si O O O O Si O O O O Si Si O O O Si O O O O O Si O O O O Si O O O O Si O O Si Si Si O O O Si O O Si O O O O O O Si Si O O O O O Si Si Si Si O O O O O Hf O Hf O Hf O O O O Hf O O O Hf O O O Hf Hf O O O O O Hf O O O Hf O O O O O Hf Hf Hf Hf Hf Hf O O Hf O O O O Hf Hf O Hf O O Hf O Hf O O O O Hf Hf Hf O O O O O O O Y Y O Sr Y O O O Sr O Sr O Y Sr O", "tags": "110001111000001110101000011001101010100010010100000011001001111111111100121211121111221212211211111221221222122112122122212212122222111122121211111111111111111111", "positions_angstrom": [[0.561, 1.01, 17.948], [7.785, 4.547, 11.611], [5.775, 4.204, 5.471], [0.482, 7.724, 6.115], [7.397, 4.171, 7.481], [2.936, 3.514, 9.809], [5.58, 0.974, 9.656], [1.739, 0.286, 17.064], [7.178, 4.022, 13.035], [7.151, 4.893, 6.035], [1.87, 5.605, 8.35], [2.647, 4.184, 8.36], [4.549, 8.046, 6.373], [10.038, 4.964, 7.346], [6.622, 2.242, 9.448], [6.916, 5.181, 10.373], [6.387, 6.604, 9.805], [0.224, 9.252, 5.57], [7.653, 7.658, 9.615], [6.677, 8.81, 7.486], [3.176, 4.379, 14.531], [1.114, 0.074, 6.023], [10.056, 5.0, 5.715], [2.691, 8.866, 8.276], [0.391, 0.531, 7.391], [0.374, 7.311, 12.106], [3.755, 3.027, 11.134], [0.072, 7.45, 7.69], [1.223, 1.496, 5.242], [10.303, 5.96, 9.9], [0.842, 4.648, 12.008], [8.544, 4.627, 5.211], [3.216, 9.953, 9.388], [0.797, 4.043, 5.235], [4.775, 1.68, 10.972], [3.434, 2.932, 5.526], [6.685, 10.219, 9.692], [5.918, 7.465, 7.004], [4.088, 4.281, 7.625], [10.306, 6.548, 5.233], [4.237, 1.23, 14.435], [8.363, 1.619, 7.576], [0.286, 5.98, 8.371], [8.603, 3.35, 10.875], [2.669, 10.062, 6.076], [0.943, 7.671, 13.657], [9.507, 0.617, 8.199], [7.537, 9.067, 8.831], [5.611, 6.534, 8.296], [2.092, 7.518, 6.063], [8.942, 9.605, 8.303], [4.738, 3.371, 6.429], [8.374, 0.863, 12.032], [9.7, 1.148, 9.735], [7.131, 2.637, 7.966], [1.788, 3.089, 7.488], [8.88, 5.669, 12.072], [5.706, 2.26, 7.199], [6.842, 6.506, 6.067], [5.416, 9.666, 12.672], [4.316, 0.529, 8.732], [9.188, 1.871, 11.13], [4.83, 8.529, 11.682], [4.238, 9.114, 10.324], [4.539, 4.237, 11.788], [2.021, 0.062, 10.189], [1.72, 0.917, 15.591], [0.12, 2.054, 11.921], [1.127, 3.127, 12.578], [10.377, 5.87, 11.511], [1.808, 2.898, 5.851], [3.081, 8.616, 6.71], [2.05, 6.558, 13.996], [2.058, 8.918, 23.785], [9.132, 5.048, 20.164], [5.558, 8.916, 23.781], [4.985, 8.224, 18.017], [0.254, 6.127, 19.391], [0.091, 8.053, 19.303], [3.809, 2.518, 23.348], [4.212, 2.674, 19.099], [3.135, 4.246, 18.205], [7.177, 8.269, 16.511], [1.218, 6.462, 17.363], [3.811, 3.988, 21.957], [7.31, 3.986, 21.966], [5.598, 7.025, 16.341], [2.067, 6.475, 23.73], [9.184, 6.173, 18.013], [0.308, 3.99, 21.969], [7.307, 2.514, 23.352], [4.38, 3.224, 16.662], [5.517, 5.679, 19.967], [9.057, 6.474, 23.737], [4.875, 7.634, 19.997], [3.862, 0.746, 19.554], [10.323, 7.353, 14.794], [9.007, 0.082, 20.19], [2.982, 7.731, 19.445], [2.062, 3.666, 23.777], [7.312, 1.261, 21.766], [7.04, 9.366, 18.21], [3.816, 6.516, 21.771], [0.3, 1.264, 21.771], [3.926, 8.143, 15.69], [5.561, 5.105, 22.254], [0.306, 9.236, 21.972], [7.311, 6.514, 21.775], [6.759, 5.427, 16.994], [3.807, 9.236, 21.965], [9.056, 3.665, 23.785], [7.437, 4.615, 15.066], [3.065, 2.588, 15.257], [3.809, 7.767, 23.358], [2.852, 7.746, 17.498], [0.308, 7.769, 23.365], [9.058, 5.106, 22.261], [2.043, 0.011, 20.108], [5.559, 1.222, 23.717], [7.308, 7.766, 23.362], [3.807, 1.261, 21.766], [6.255, 0.735, 17.916], [7.31, 9.233, 21.967], [5.56, 6.472, 23.731], [0.106, 9.991, 19.323], [0.306, 2.518, 23.355], [1.321, 9.188, 17.099], [5.559, 10.35, 22.248], [0.31, 6.517, 21.78], [9.056, 8.917, 23.789], [2.056, 10.353, 22.254], [5.556, 3.664, 23.778], [7.438, 5.638, 19.017], [5.325, 9.909, 20.083], [3.232, 0.328, 17.687], [7.238, 3.55, 18.796], [2.056, 1.226, 23.722], [9.056, 10.353, 22.255], [6.071, 2.62, 17.511], [2.061, 5.106, 22.255], [1.786, 3.591, 16.89], [9.054, 1.223, 23.728], [0.973, 3.096, 14.191], [7.043, 7.692, 19.331], [9.352, 4.58, 15.343], [1.394, 9.213, 13.562], [3.705, 7.879, 12.635], [3.549, 9.63, 14.118], [1.063, 5.198, 15.378], [5.936, 6.063, 14.583], [8.841, 2.492, 20.178], [4.128, 5.783, 13.242], [1.903, 4.925, 19.736], [2.599, 2.567, 12.207], [7.174, 2.776, 15.775], [9.964, 2.19, 15.883], [3.892, 5.916, 17.326], [6.261, 1.452, 13.065], [8.999, 9.695, 17.795], [9.744, 7.888, 16.829], [0.302, 9.876, 11.434], [5.629, 7.189, 11.133]]}, "structure_after_r2SCAN": {"cell_angstrom": [10.5, 10.5, 29.0], "elements": "O Si O Si O O Si Si O Si O Si O O O O Si O O O O Si Si O O O Si O O O O O Si O O O O Si O O O O Si O O Si Si Si O O O Si O O Si O O O O O O Si Si O O O O O Si Si Si Si O O O O O Hf O Hf O Hf O O O O Hf O O O Hf O O O Hf Hf O O O O O Hf O O O Hf O O O O O Hf Hf Hf Hf Hf Hf O O Hf O O O O Hf Hf O Hf O O Hf O Hf O O O O Hf Hf Hf O O O O O O O Y Y O Sr Y O O O Sr O Sr O Y Sr O", "tags": "110001111000001110101000011001101010100010010100000011001001111111111100121211121111221212211211111221221222122112122122212212122222111122121211111111111111111111", "positions_angstrom": [[0.663, 0.821, 17.825], [7.796, 4.418, 11.496], [5.775, 4.204, 5.471], [0.482, 7.724, 6.115], [7.397, 4.171, 7.481], [2.933, 3.474, 9.786], [5.608, 0.98, 9.658], [1.826, 0.122, 16.898], [7.167, 3.781, 12.85], [7.151, 4.893, 6.035], [1.87, 5.605, 8.35], [2.647, 4.184, 8.36], [4.549, 8.046, 6.373], [10.038, 4.964, 7.346], [6.619, 2.268, 9.444], [6.982, 5.101, 10.252], [6.408, 6.544, 9.789], [0.224, 9.252, 5.57], [7.631, 7.66, 9.624], [6.677, 8.81, 7.486], [3.167, 4.236, 14.374], [1.114, 0.074, 6.023], [10.056, 5.0, 5.715], [2.691, 8.866, 8.276], [0.391, 0.531, 7.391], [0.366, 7.194, 12.047], [3.789, 3.005, 11.102], [0.072, 7.45, 7.69], [1.223, 1.496, 5.242], [10.269, 5.877, 9.879], [0.82, 4.548, 12.007], [8.544, 4.627, 5.211], [3.324, 9.846, 9.423], [0.797, 4.043, 5.235], [4.82, 1.664, 10.977], [3.434, 2.932, 5.526], [6.739, 10.258, 9.678], [5.918, 7.465, 7.004], [4.088, 4.281, 7.625], [10.306, 6.548, 5.233], [4.235, 1.042, 14.291], [8.363, 1.619, 7.576], [0.286, 5.98, 8.371], [8.704, 3.281, 10.759], [2.669, 10.062, 6.076], [0.899, 7.525, 13.608], [9.507, 0.617, 8.199], [7.537, 9.067, 8.831], [5.611, 6.534, 8.296], [2.092, 7.518, 6.063], [8.942, 9.605, 8.303], [4.738, 3.371, 6.429], [8.42, 0.788, 11.98], [9.781, 1.094, 9.717], [7.131, 2.637, 7.966], [1.788, 3.089, 7.488], [8.85, 5.549, 12.044], [5.706, 2.26, 7.199], [6.842, 6.506, 6.067], [5.409, 9.492, 12.594], [4.334, 0.504, 8.764], [9.245, 1.802, 11.098], [4.831, 8.38, 11.583], [4.452, 8.907, 10.12], [4.547, 4.252, 11.702], [2.226, -0.148, 10.42], [1.735, 0.71, 15.411], [0.172, 1.944, 11.88], [1.165, 3.023, 12.53], [10.347, 5.757, 11.488], [1.808, 2.898, 5.851], [3.081, 8.616, 6.71], [2.049, 6.475, 13.987], [2.29, 8.5, 23.471], [9.357, 4.649, 19.866], [5.79, 8.498, 23.467], [5.052, 8.004, 17.796], [0.449, 5.8, 19.127], [0.103, 7.714, 19.035], [4.041, 2.1, 23.033], [4.463, 2.38, 18.842], [3.349, 3.994, 17.995], [7.321, 8.02, 16.369], [1.353, 6.21, 17.159], [4.043, 3.57, 21.642], [7.542, 3.568, 21.651], [5.735, 6.788, 16.174], [2.299, 6.057, 23.416], [9.35, 5.786, 17.742], [0.54, 3.572, 21.654], [7.54, 2.096, 23.038], [4.51, 3.042, 16.413], [5.667, 5.277, 19.654], [9.29, 6.056, 23.422], [4.995, 7.24, 19.722], [4.142, 0.42, 19.237], [10.247, 7.118, 14.668], [9.179, -0.331, 19.906], [3.083, 7.35, 19.203], [2.294, 3.248, 23.463], [7.544, 0.843, 21.452], [7.172, 9.11, 18.094], [4.048, 6.098, 21.457], [0.532, 0.846, 21.456], [4.049, 7.893, 15.453], [5.793, 4.687, 21.939], [0.538, 8.818, 21.657], [7.543, 6.096, 21.46], [6.877, 5.153, 16.777], [4.039, 8.818, 21.65], [9.288, 3.247, 23.471], [7.463, 4.34, 14.876], [3.083, 2.426, 15.094], [4.042, 7.349, 23.044], [2.966, 7.488, 17.25], [0.54, 7.351, 23.051], [9.29, 4.688, 21.947], [2.32, -0.377, 19.799], [5.791, 0.804, 23.403], [7.54, 7.348, 23.047], [4.039, 0.843, 21.451], [6.221, 0.416, 17.743], [7.542, 8.815, 21.653], [5.792, 6.054, 23.417], [0.34, 9.644, 19.084], [0.539, 2.1, 23.041], [1.435, 9.01, 17.032], [5.791, 9.932, 21.934], [0.542, 6.099, 21.465], [9.288, 8.499, 23.475], [2.289, 9.935, 21.94], [5.788, 3.246, 23.464], [7.632, 5.269, 18.774], [5.582, 9.528, 19.812], [3.361, 0.223, 17.392], [7.466, 3.179, 18.472], [2.288, 0.808, 23.408], [9.288, 9.935, 21.941], [6.142, 2.309, 17.301], [2.293, 4.688, 21.941], [1.922, 3.371, 16.754], [9.286, 0.805, 23.414], [1.015, 2.903, 14.133], [7.154, 7.312, 19.029], [9.366, 4.274, 15.132], [1.305, 9.076, 13.556], [3.58, 7.804, 12.416], [3.502, 9.48, 13.99], [1.062, 4.979, 15.248], [6.016, 5.859, 14.405], [9.102, 2.089, 19.817], [4.109, 5.745, 13.19], [2.116, 4.607, 19.536], [2.645, 2.507, 12.162], [7.198, 2.452, 15.515], [9.951, 1.888, 15.699], [4.05, 5.679, 17.12], [6.312, 1.241, 13.082], [9.095, 9.514, 17.547], [9.725, 7.632, 16.691], [0.298, 9.738, 11.398], [5.666, 7.016, 11.17]]}, "run_times": ["melt and quench of 2 cells with the learned potential PET-MAD, 64 runs (162 atoms): 1,998 to 7,492 s each on 4 vCPUs (AMD EPYC, Intel Xeon).", "r²SCAN relaxation, 128 runs (162 atoms): 122 to 1,138 s each on 16 vCPUs (AMD EPYC, Intel Xeon).", "HSE06 single point, 4 runs (162 atoms): 464 to 1,174 s each on 16 vCPUs (AMD EPYC, Intel Xeon)."]}